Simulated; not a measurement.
{"material": "amorphous Al₇₅Hf₂₅ oxide", "nominal_atomic_percent": {"Al": 28.57, "Hf": 9.52, "O": 61.9}, "how_its_cells_were_made": "The learned potential PET-MAD-S 1.6 cooled 6 melts of about 98 atoms (starting temperature 3600 to 4300 K) at 80 to 95 K/ps, with its pressure corrected to DFT's, to 45% of their starting temperature, and then to 300 K in a few ps. VASP, in r²SCAN+rVV10 without spin, then relaxed each glass's atoms and volume at 0 K. Springs kept the hot anions from pairing. So fast a quench leaves more disorder than a real glass has, and the composition may really crystallise or unmix.", "cell": "Number 1 of 6. One cell's values scatter about the glass's.", "atoms_in_the_cell": {"Al": 28, "Hf": 9, "O": 60}, "structure": {"method": "A learned potential's quench, last relaxed in r²SCAN+rVV10 by our DFT code.", "cubic_cell_side_angstrom": 10.312, "positions_angstrom": {"Al": [[5.22, 6.67, 7.68], [4.3, 2.61, 1.9], [7.29, 7.46, 6.21], [4.85, 3.06, 4.73], [1.22, 3.81, 8.51], [7.19, 3.33, 2.53], [9.55, 2.49, 0.93], [10.1, 5.84, 6.51], [7.86, 0.21, 0.72], [2.39, 3.94, 3.32], [9.52, 5.09, 0.06], [2.75, 1.93, 6.88], [8.26, 7.12, 3.67], [4.38, 8.03, 0.09], [2.45, 8.59, 2.78], [7.0, 9.05, 8.94], [2.84, 5.0, 6.14], [1.1, 6.69, 3.86], [6.94, 4.8, 8.56], [1.64, 6.37, 9.22], [2.89, 0.91, 4.35], [0.32, 0.54, 2.82], [9.07, 2.25, 8.5], [4.89, 9.92, 2.4], [6.86, 2.04, 6.82], [7.56, 4.65, 5.36], [6.97, 6.09, 1.02], [9.94, 4.53, 3.27]], "Hf": [[4.65, 1.1, 9.58], [10.16, 2.39, 5.68], [1.88, 9.73, 8.81], [9.49, 9.36, 6.32], [2.47, 7.93, 6.13], [5.19, 9.99, 6.07], [7.77, 0.24, 3.64], [4.1, 5.03, 0.23], [9.89, 8.24, 0.93]], "O": [[5.59, 1.03, 7.61], [8.18, 7.03, 1.93], [3.77, 9.56, 9.65], [9.3, 4.22, 1.61], [9.25, 9.92, 2.09], [5.65, 2.7, 3.19], [9.68, 6.17, 4.06], [3.11, 6.86, 10.08], [8.91, 1.32, 10.01], [0.69, 3.43, 4.24], [9.13, 4.37, 6.2], [4.46, 0.93, 1.37], [4.37, 10.08, 4.1], [2.75, 7.5, 4.13], [2.8, 1.32, 8.52], [6.46, 0.18, 9.88], [9.99, 3.53, 9.69], [7.45, 3.15, 8.26], [5.61, 7.94, 8.92], [6.51, 4.49, 1.47], [4.07, 1.73, 5.66], [3.1, 2.28, 3.27], [0.55, 5.42, 8.04], [3.59, 4.34, 4.72], [0.72, 8.53, 5.39], [0.54, 1.92, 1.86], [8.57, 1.46, 6.85], [7.16, 6.28, 4.74], [0.35, 2.53, 7.64], [3.27, 9.67, 6.67], [7.55, 9.08, 7.25], [5.53, 8.01, 6.22], [8.24, 3.82, 3.89], [4.57, 2.96, 0.05], [6.63, 9.8, 2.19], [9.64, 0.76, 4.42], [1.31, 5.25, 2.83], [9.1, 7.29, 6.58], [3.59, 4.27, 2.0], [1.38, 5.94, 5.64], [1.87, 10.19, 3.29], [0.98, 9.37, 0.18], [0.22, 10.1, 7.74], [0.21, 6.52, 0.05], [2.25, 4.64, 9.67], [5.24, 5.17, 8.82], [8.08, 8.71, 4.52], [1.73, 7.82, 8.08], [1.63, 1.37, 5.62], [3.66, 6.33, 6.91], [6.71, 0.83, 5.21], [6.86, 5.95, 7.17], [5.37, 6.71, 0.84], [7.95, 1.81, 1.97], [0.83, 7.89, 2.51], [3.88, 8.64, 1.78], [2.53, 3.65, 7.18], [7.91, 5.6, 9.83], [6.27, 3.46, 5.81], [8.29, 8.89, 10.15]]}}, "density": {"method": "The volume that VASP's r²SCAN+rVV10 gave after the learned potential's quench.", "known_error": "It was 4% from the measured density (root mean square) in 45 oxide glasses and dense films.", "g_per_cm3": 5.03}, "thermal_conductivity": {"method": "Calculated by the harmonic theory of Allen and Feldman, in r²SCAN+rVV10 without spin, by our plane-wave PAW DFT code. That relaxed the cell's atoms again at its volume, to 0.003 eV/Å, and found its force constants by perturbation theory, at 500 eV and Γ. They were interpolated to 4×4×4 wavevectors, with the long-ranged forces of the Born charges. A mode's diffusivity sums its couplings to the others by the heat flux, and we gave that sum's delta function a Gaussian's standard deviation of 1.5 meV, which is four spacings of the lower half of the modes. The modes have Bose–Einstein statistics, and the structure is frozen at every temperature. Anharmonicity, the long free paths of sound waves, any electrons' heat and a film's interfaces are left out.", "known_error": "It usually reads low, and it failed its check on films. For about 55 bulk oxide glasses at room temperature, it gave a median 0.8 of the measured value, and 0.65 to 1.1 for eight in ten. About a quarter of those were measured as diffusivities, which we multiplied by our own heat capacities. For 19 oxide and nitride films the median was 0.8 too, but that range was 0.5 to 1.6, and it predicted the changes between one laboratory's films no better than assuming none. In–Zn and In–Ga–Zn oxides read 0.45 to 0.75, and no oxide of Hf or Zr could be checked. Other temperatures are nearly unchecked, and the cold values can be much lower still, as Si₃N₄'s was at 100 K.", "at_300_k_w_per_m_k": 1.07, "along_x_y_and_z_at_300_k_w_per_m_k": [1.12, 1.02, 1.08], "by_temperature_w_per_m_k": {"100 K": 0.403, "150 K": 0.634, "200 K": 0.822, "250 K": 0.966, "300 K": 1.07, "400 K": 1.22, "500 K": 1.3, "600 K": 1.35}}, "dielectric_response": {"method": "Perturbation theory in r²SCAN+rVV10 by our DFT code, on a shifted 2×2×2 mesh, with the ions' part from the harmonic modes at Γ. One soft mode can dominate that part in a cell.", "known_error": "These weren't themselves checked against measurements. In 356 oxide cells both constants were a median 2% above those of a method in VASP, whose static constant erred by about 25% against measured oxides. That one was 1.6 to 1.8 times too high for five of nine films with much La or Zr, and only 0.4 to 0.6 of the four highest measured constants, those of Nb₂O₅, SrTa₂O₆, LaLuO₃ and a bismuth borate.", "electronic_dielectric_constant": 3.21, "static_dielectric_constant": 10.7, "mean_born_charges_e": {"Al": 2.85, "Hf": 4.69, "O": -2.03}}, "run_times": ["r²SCAN+rVV10 relaxation, perturbation theory with a field and Allen–Feldman sums in our DFT code (97 atoms): 398 s on 16 vCPUs (AMD EPYC)."]}